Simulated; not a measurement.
{"formula": "Pt2SnS6", "space_group": "C2/m", "property": "point defect", "of": {"defect": "S vacancy", "site": ["S", "4i", 0.3257, 0, 0.9016]}, "method": {"name": "HSE06 supercell at one k-point, with the atoms held where r²SCAN+rVV10 left them after a search in PBEsol, and corrected for its size", "program": "VASP 6.6.1, with our DFT code for the band gap and the permittivities, and pydefect 0.10.1 for the correction", "known_error": "Seven anion vacancies' levels were 0.5 eV from measured ones on average."}, "notes": ["Charges from +2 to −2 were calculated, in a supercell of 54 atoms whose images lie 10.7 Å apart. There, at one mean-value k-point, away from Γ, VASP relaxed 16 defect structures with PBEsol, and then, with r²SCAN+rVV10, the best at each charge that the defect held. A relaxation stops, often at its first step in the second functional, once it is predicted to gain under 4 meV more in the first or 8 meV in the second, and that gain is counted. One that runs out of steps may have up to 50 meV left. The size correction (after Kumagai and Oba) uses a static permittivity of 6.4 to 16.0 by axis. Of three sites it is on the one that is lowest at a charge of +2, by 0.42 and 0.46 eV in PBEsol. Its other charges were started only there, and on another site its levels may differ.", "The remaining notes are on the crystal's structure and ground state.", "The gap in r²SCAN+rVV10 is typically 20 to 30% too narrow, by our tests."], "caution": "Some of these results are doubtful; see the notes after them.", "structure": {"cell": {"a": 11.417, "b": 3.579, "c": 9.937, "beta": 113.78}, "sites": [["Pt", "4i", 0.3312, 0, 0.6641], ["Sn", "2a", 0, 0, 0], ["S", "4i", 0.0165, 0, 0.2647], ["S", "4i", 0.3206, 0, 0.42], ["S", "4i", 0.3257, 0, 0.9016]], "relaxed_in": "r²SCAN+rVV10", "starting_structure": "a calculated one from the Alexandria database"}, "values": {"host_band_gap_eV": 1.93, "stable_charges": [2, 1, 0, -1], "further_charges_may_be_stable": true, "transition_levels": [{"charges": "+2/+1", "above_valence_band_eV": 0.02, "below_conduction_band_eV": 1.91}, {"charges": "+1/0", "above_valence_band_eV": 1.31, "below_conduction_band_eV": 0.62}, {"charges": "0/-1", "above_valence_band_eV": 1.79, "below_conduction_band_eV": 0.14}]}, "ground_state": {"method": "r²SCAN+rVV10", "program": "our DFT code", "energy_above_hull_meV_per_atom": 0, "magnetic_order": "none"}, "notes_on_the_results": {"notes": ["VASP then ran HSE06 on five of the defect's structures and on the perfect cell, with the atoms held. Those are the states that were stable in r²SCAN or might become so, and the hybrid hasn't tested any other charge. The valence-band top is the perfect cell's highest level, moved by r²SCAN's step from its k-point to the true top, and the gap of 1.9 eV is HSE06's by our DFT code. These values leave out spin–orbit coupling, which widens the ground state's gap by 0.02 eV.", "As the Fermi level rises through the gap, the defect's charge seems to go from +2 to +1, then 0, then −1. (+2/+1) lies 0.02 eV above the valence-band top and 1.91 eV below the conduction-band bottom. (+1/0) lies 1.31 eV above the valence-band top and 0.62 eV below the conduction-band bottom. (0/−1) lies 1.79 eV above the valence-band top and 0.14 eV below the conduction-band bottom.", "Counting from the valence-band top, the study from r²SCAN+rVV10's energies, in the same gap, has (+2/+1) at 0.13 eV; (+1/0) at 1.18 eV; (0/−1) at 1.66 eV.", "At a charge of +2, its nearest Pt (at first 2.39 Å away) moves about 0.1 Å outwards, and its 2 nearest Sn (at first 2.56 Å away) move about 0.2 Å outwards. At a charge of +1, with one unpaired electron and 83% of the atoms' spin on one Pt and one S, its nearest Pt (at first 2.39 Å away) moves about 0.05 Å outwards, and its 2 nearest Sn (at first 2.56 Å away) move about 0.2 Å outwards. At a charge of 0, its nearest Pt (at first 2.39 Å away) moves about 0.05 Å inwards, and its 2 nearest Sn (at first 2.56 Å away) move by up to 0.2 Å outwards and 0.1 Å inwards. At a charge of −1, with one unpaired electron and 68% of the atoms' spin on one Pt and one S, its nearest Pt (at first 2.39 Å away) moves by under 0.05 Å on average, and its 2 nearest Sn (at first 2.56 Å away) move by up to 0.3 Å outwards and 0.6 Å inwards.", "That near the valence-band top, and at so high a charge, (+2/+1) may not lie in the gap at all, given the error of the correction for the cell's size.", "The study in r²SCAN has these doubts, which the hybrid hasn't tested. A separate search, for the crystal's doping limits, found this defect lower, with a formation energy at the valence-band top of 3.11 eV at a charge of −1 and 5.11 eV at −2, though perhaps on another site. So a stable charge or a level may be missing or wrong here."]}, "run_times": {"this_property": ["Our DFT code, r²SCAN single point, 2 runs (9 atoms): 9 s (54 k-points) and 17 s (240 k-points) on 4 vCPUs (AMD EPYC).", "Our DFT code, r²SCAN single point with band energies, 4 runs (9 atoms, 54 k-points): from 10 s (bands at 15 k-points) to 17 s (bands at 103 k-points) on 4 vCPUs (AMD EPYC), summing to 50 s.", "Our DFT code, HSE06 single point with band energies (9 atoms, 120 k-points, bands at 8 k-points): 2.9 min on 16 vCPUs (Intel Xeon).", "Our DFT code, r²SCAN single point with band energies (9 atoms, 135 k-points, bands at 4 k-points): 14 s on 4 vCPUs (Intel Xeon).", "Our DFT code, r²SCAN DFPT Γ-point phonons, permittivity and Born charges with their ground state (9 atoms, 120 k-points, further k-points of its own for the field's response): 1.8 min on 16 vCPUs (Intel Xeon).", "pydefect, finite-size charge corrections, 20 runs: 2 to 3 s each on 4 vCPUs, summing to 47 s.", "Its runs, timed or not, include those on the perfect crystal, and the semilocal search for the defect's structures."]}}